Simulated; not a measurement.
{"material": "amorphous SiO₂/largely crystalline HfO₂ with an oxide layer of 75% Mg and 25% Pr", "family": "dipole layers between amorphous silica and largely crystalline hafnia", "design": {"dopant": "Mg", "codopant": "Pr", "share": 25}, "added_cations_1e14_per_cm2": {"Mg": 5.44, "Pr": 1.81}, "method": "Learned potentials made this structure. NEP89 quenched the two films, and PET-MAD relaxed them, and then, with every mass set to 25 u, melted the middle of the stack at 5000 K, held it at 3200 K for 4.5 ps, cooled it to 1400 K in 9 ps and then to 100 K, and relaxed it. r²SCAN in our DFT code at 500 eV (PAW, Γ point, dipole correction) then relaxed it for up to 12 steps, towards 0.12 eV/Å. Atoms tagged 0 stayed where the potentials put them, and those tagged 2 moved as one body. The undoped stacks' and crystalline oxides' values were calculated beforehand in our DFT code, with the same PAW files. A threshold shift is the vacuum step of a blank, which is the same stack with a layer of HfO₂, less this stack's. The learned potential is poor for open 4f shells, so it melted La in place of Pr, and only the DFT relaxation tells the two apart. There Pr is trivalent, with its 4f electrons held in the core, so their levels are left out of the gap.", "check_against_measurements": "This method missed its check: for six elements, differences between mean shifts were 0.32 V off, where 0.25 was allowed and predicting no change gives 0.44. That supports a large change's direction, and not its size. The other quantities are unchecked. No measured shift was compared for Pr.", "limits": "There is no silicon channel, gate metal or fixed charge, and the layer was put at the interface by hand. The potentials have no explicit long-range electrostatics. PET-MAD's energies favour large dipoles more than r²SCAN's do, so it probably exaggerates differences between layers. The slab's free faces can set its gap. The melt's height is fixed by an assumed volume for each oxide, which the added thickness mostly repeats.", "note": "This is one small glass. Its step scatters from glass to glass by 0.6 to 1.2 V, depending on the layer, so only the mean of many is a prediction. A state's shares are as our DFT code divides it among the atoms, and another division would give other shares.", "caution": "Some of these results are doubtful; see the notes after them.", "zero_of_the_shifts": "The blank only adds HfO₂ to HfO₂, which should shift nothing, yet its vacuum step lies 0.26 ± 0.05 V from that of the stack with no layer, for an unknown cause. So the zero of these shifts is unsure by about that much, and those from the blank were mostly more negative than the measured ones.", "threshold_shift_of_all_cells_V": {"mean": -0.412, "standard_error": 0.072, "cells": 128, "mean_from_the_stack_with_no_layer": -0.147}, "r2SCAN": {"vacuum_step_hafnia_less_silica_eV": -0.306, "slab_gap_eV": 3.974, "highest_filled_state_shares": {"O": 0.94, "Si": 0.0, "Hf": 0.02, "Mg": 0.04, "Pr": 0.0}, "lowest_empty_state_shares": {"O": 0.65, "Si": 0.16, "Hf": 0.02, "Mg": 0.09, "Pr": 0.08}, "threshold_shift_V": -0.865, "largest_force_left_eV_per_angstrom": 0.113, "dopants": {"Mg": {"effective_coordination_number": 3.81, "oxygen_bond_angstrom": 2.003, "share_of_its_oxygens_on_Si": 0.53, "share_of_its_oxygens_on_Hf": 0.53}, "Pr": {"effective_coordination_number": 5.28, "oxygen_bond_angstrom": 2.379, "share_of_its_oxygens_on_Si": 0.4, "share_of_its_oxygens_on_Hf": 0.7}}, "Si_O_Si_bridges": 43, "oxygens_on_one_Si": 10, "O_O_bonds": 0}, "structure_from_the_learned_potentials": {"cell_angstrom": [10.5, 10.5, 28.0], "elements": "O O O O O Si Si O O O O O O O Si O O Si O O O Si Si Si Si O O Si O O O Si O Si O O O O O O O Si O O O Si O Si O O Si Si O O Si O Si O O Si Si O O O Si O Si O O Si O Si Hf Hf Hf Hf Hf O O O O Hf O O Hf O Hf Hf Hf O O O O Hf O Hf O O O O O O O O O O O O O O O Hf Hf O Hf O Hf O O O Hf O Hf O O O O Hf O Hf O Hf Hf Hf O O O O O O O O O Hf Mg Mg O O Pr Pr O O O Mg O Mg O Mg O O Mg", "tags": "11101111001111100001111010001011000001101101100001000001001011000110000121212121212221212211122211122221221121121221221211112211111121221221221111111111111111111", "positions_angstrom": [[5.903, 4.266, 14.874], [2.259, 7.52, 10.236], [2.144, 4.868, 9.887], [6.349, 4.383, 5.566], [6.945, 8.886, 9.251], [5.056, 2.977, 14.393], [1.474, 6.101, 10.75], [5.375, 8.372, 11.484], [3.03, 7.819, 5.919], [0.044, 4.913, 8.297], [10.298, 0.433, 9.551], [8.713, 6.709, 15.578], [8.573, 9.677, 11.901], [7.433, 3.958, 11.918], [10.372, 1.791, 10.375], [4.617, 9.996, 6.087], [5.6, 1.878, 5.573], [1.66, 4.864, 8.353], [2.139, 3.711, 7.321], [1.903, 6.038, 12.304], [7.91, 7.292, 11.342], [6.43, 2.728, 11.689], [2.435, 8.75, 9.186], [7.954, 4.515, 5.831], [6.519, 7.838, 10.505], [3.749, 8.804, 8.268], [10.024, 2.492, 7.252], [2.183, 3.877, 5.7], [6.077, 2.675, 10.092], [4.959, 3.397, 7.646], [9.703, 1.642, 11.824], [1.314, 7.266, 13.205], [3.728, 3.622, 5.27], [8.817, 10.15, 5.967], [9.662, 0.844, 5.235], [1.021, 2.878, 5.105], [1.15, 9.013, 8.265], [3.274, 0.73, 12.225], [6.306, 6.64, 9.337], [2.187, 6.271, 7.758], [10.395, 6.081, 10.656], [2.807, 1.093, 10.717], [5.723, 0.973, 8.045], [9.71, 8.484, 9.853], [2.62, 9.997, 10.233], [6.803, 7.678, 8.118], [1.872, 5.429, 5.291], [10.202, 9.527, 8.749], [5.679, 7.827, 6.948], [7.112, 1.282, 12.193], [5.149, 3.364, 6.018], [10.038, 2.383, 5.624], [9.385, 9.998, 7.468], [8.171, 4.303, 7.446], [5.798, 0.552, 6.463], [3.756, 1.801, 9.609], [9.48, 3.697, 8.194], [8.848, 3.365, 5.084], [9.242, 8.529, 17.364], [4.233, 8.568, 6.753], [9.251, 8.279, 11.39], [9.509, 3.028, 9.689], [7.244, 10.468, 6.083], [8.555, 5.945, 5.314], [9.135, 7.288, 6.033], [1.458, 2.007, 10.643], [5.122, 2.253, 8.85], [8.223, 7.359, 7.392], [0.26, 7.228, 6.211], [1.817, 6.752, 6.246], [8.934, 8.699, 5.232], [8.612, 0.68, 12.52], [0.987, 1.415, 22.479], [4.962, 4.722, 18.678], [3.582, 3.165, 21.394], [0.13, 8.529, 18.786], [8.83, 6.665, 21.371], [3.696, 3.222, 19.349], [2.465, 4.914, 21.099], [0.745, 3.241, 15.291], [7.71, 4.916, 21.087], [2.259, 3.363, 16.566], [4.952, 3.169, 22.868], [7.394, 10.16, 22.904], [6.246, 1.414, 22.491], [6.472, 5.458, 17.609], [3.582, 6.667, 21.392], [10.014, 5.033, 15.262], [8.828, 10.165, 21.37], [2.139, 3.163, 22.916], [3.754, 10.255, 15.146], [2.349, 8.469, 13.231], [9.121, 4.889, 17.286], [6.247, 4.915, 22.488], [10.197, 3.165, 22.846], [0.991, 4.913, 22.481], [1.141, 5.242, 16.907], [5.861, 2.948, 18.012], [9.148, 6.629, 19.213], [4.992, 1.421, 20.909], [4.992, 8.415, 20.908], [7.396, 6.665, 22.902], [2.137, 6.666, 22.908], [3.73, 10.151, 19.293], [7.711, 8.414, 21.084], [10.239, 1.418, 20.89], [6.818, 8.169, 18.23], [9.199, 3.175, 19.32], [10.24, 8.419, 20.891], [1.036, 10.35, 18.462], [7.449, 9.462, 15.699], [6.248, 8.413, 22.486], [8.049, 6.673, 17.469], [7.395, 3.166, 22.904], [0.991, 8.416, 22.479], [4.019, 6.676, 19.14], [3.58, 10.168, 21.391], [4.951, 10.168, 22.863], [1.111, 0.28, 15.388], [2.136, 10.166, 22.912], [2.452, 10.074, 16.706], [1.222, 6.716, 19.043], [4.59, 1.508, 18.682], [5.909, 0.04, 18.087], [10.198, 6.666, 22.846], [4.951, 6.667, 22.868], [0.986, 2.989, 18.191], [4.961, 8.608, 18.752], [3.596, 4.894, 17.178], [2.509, 6.695, 17.538], [8.555, 3.457, 15.284], [10.438, 4.81, 18.734], [8.828, 3.166, 21.371], [10.225, 1.457, 18.75], [2.464, 1.418, 21.096], [10.239, 4.914, 20.893], [3.785, 8.352, 17.159], [2.466, 8.419, 21.098], [4.99, 4.92, 20.908], [1.281, 8.288, 16.949], [10.195, 10.171, 22.845], [7.71, 1.415, 21.093], [9.076, 1.092, 17.112], [7.768, 10.03, 17.568], [3.514, 8.995, 11.836], [7.598, 4.331, 13.848], [5.891, 1.72, 15.017], [8.965, 0.545, 14.065], [9.863, 8.793, 15.099], [5.846, 10.176, 14.314], [3.466, 2.839, 14.808], [10.368, 7.976, 12.546], [3.126, 1.514, 17.27], [8.919, 5.242, 11.55], [9.332, 5.149, 13.415], [7.045, 3.666, 16.563], [5.168, 2.878, 12.717], [2.616, 1.02, 14.121], [9.033, 10.165, 19.298], [0.803, 6.747, 14.632], [9.755, 1.857, 15.349]]}, "structure_after_r2SCAN": {"cell_angstrom": [10.5, 10.5, 28.0], "elements": "O O O O O Si Si O O O O O O O Si O O Si O O O Si Si Si Si O O Si O O O Si O Si O O O O O O O Si O O O Si O Si O O Si Si O O Si O Si O O Si Si O O O Si O Si O O Si O Si Hf Hf Hf Hf Hf O O O O Hf O O Hf O Hf Hf Hf O O O O Hf O Hf O O O O O O O O O O O O O O O Hf Hf O Hf O Hf O O O Hf O Hf O O O O Hf O Hf O Hf Hf Hf O O O O O O O O O Hf Mg Mg O O Pr Pr O O O Mg O Mg O Mg O O Mg", "tags": "11101111001111100001111010001011000001101101100001000001001011000110000121212121212221212211122211122221221121121221221211112211111121221221221111111111111111111", "positions_angstrom": [[5.83, 4.678, 14.688], [2.278, 7.563, 10.22], [2.161, 4.908, 9.888], [6.349, 4.383, 5.566], [6.92, 8.935, 9.193], [5.025, 3.338, 14.291], [1.487, 6.162, 10.731], [5.328, 8.511, 11.418], [3.03, 7.819, 5.919], [0.044, 4.913, 8.297], [10.31, 0.441, 9.547], [8.685, 7.029, 15.472], [8.519, 9.872, 11.872], [7.427, 4.171, 11.844], [10.388, 1.82, 10.326], [4.617, 9.996, 6.087], [5.6, 1.878, 5.573], [1.66, 4.864, 8.353], [2.139, 3.711, 7.321], [1.846, 6.166, 12.306], [7.852, 7.455, 11.358], [6.443, 2.926, 11.647], [2.444, 8.794, 9.196], [7.954, 4.515, 5.831], [6.475, 7.94, 10.478], [3.749, 8.804, 8.268], [10.024, 2.492, 7.252], [2.183, 3.877, 5.7], [6.12, 2.738, 10.056], [4.959, 3.397, 7.646], [9.776, 1.741, 11.803], [1.266, 7.446, 13.141], [3.728, 3.622, 5.27], [8.817, 10.15, 5.967], [9.662, 0.844, 5.235], [1.021, 2.878, 5.105], [1.15, 9.013, 8.265], [3.293, 0.869, 12.164], [6.304, 6.683, 9.361], [2.187, 6.271, 7.758], [10.421, 6.136, 10.568], [2.809, 1.178, 10.657], [5.723, 0.973, 8.045], [9.64, 8.533, 9.854], [2.618, 10.078, 10.197], [6.803, 7.678, 8.118], [1.872, 5.429, 5.291], [10.202, 9.527, 8.749], [5.679, 7.827, 6.948], [7.138, 1.506, 12.217], [5.149, 3.364, 6.018], [10.038, 2.383, 5.624], [9.385, 9.998, 7.468], [8.171, 4.303, 7.446], [5.798, 0.552, 6.463], [3.779, 1.86, 9.569], [9.48, 3.697, 8.194], [8.848, 3.365, 5.084], [9.272, 8.855, 17.277], [4.233, 8.568, 6.753], [9.173, 8.456, 11.398], [9.472, 3.02, 9.667], [7.244, 10.468, 6.083], [8.555, 5.945, 5.314], [9.135, 7.288, 6.033], [1.467, 2.088, 10.529], [5.157, 2.274, 8.841], [8.223, 7.359, 7.392], [0.26, 7.228, 6.211], [1.817, 6.752, 6.246], [8.934, 8.699, 5.232], [8.63, 0.867, 12.504], [1.042, 1.777, 22.379], [4.982, 5.079, 18.58], [3.637, 3.527, 21.294], [0.164, 8.867, 18.694], [8.885, 7.027, 21.271], [3.724, 3.58, 19.247], [2.52, 5.276, 20.999], [0.72, 3.556, 15.237], [7.765, 5.278, 20.986], [2.267, 3.706, 16.478], [5.008, 3.531, 22.768], [7.45, 10.521, 22.804], [6.302, 1.775, 22.39], [6.486, 5.783, 17.478], [3.638, 7.029, 21.292], [9.998, 5.346, 15.202], [8.883, 10.527, 21.27], [2.194, 3.524, 22.815], [3.793, 10.572, 15.045], [2.294, 8.647, 13.154], [9.153, 5.243, 17.196], [6.302, 5.277, 22.388], [10.252, 3.526, 22.746], [1.046, 5.274, 22.381], [1.164, 5.57, 16.83], [5.875, 3.296, 17.931], [9.187, 6.98, 19.114], [5.047, 1.783, 20.809], [5.047, 8.777, 20.807], [7.451, 7.027, 22.802], [2.193, 7.027, 22.808], [3.758, 10.507, 19.185], [7.766, 8.776, 20.983], [10.294, 1.78, 20.789], [6.848, 8.508, 18.162], [9.24, 3.53, 19.219], [10.295, 8.781, 20.791], [1.063, 10.693, 18.358], [7.486, 9.772, 15.648], [6.304, 8.774, 22.386], [8.057, 7.007, 17.37], [7.45, 3.528, 22.804], [1.046, 8.778, 22.379], [4.052, 7.025, 19.037], [3.635, 10.53, 21.291], [5.006, 10.53, 22.763], [1.152, 0.566, 15.299], [2.192, 10.528, 22.812], [2.502, 10.404, 16.626], [1.274, 7.074, 18.945], [4.61, 1.864, 18.586], [5.944, 0.385, 18.007], [10.253, 7.028, 22.745], [5.006, 7.028, 22.767], [1.02, 3.32, 18.1], [4.992, 8.962, 18.659], [3.623, 5.233, 17.071], [2.538, 7.036, 17.43], [8.499, 3.794, 15.195], [10.467, 5.156, 18.64], [8.883, 3.528, 21.271], [10.256, 1.805, 18.655], [2.519, 1.779, 20.996], [10.294, 5.275, 20.793], [3.815, 8.697, 17.067], [2.521, 8.781, 20.998], [5.045, 5.282, 20.808], [1.302, 8.632, 16.836], [10.25, 10.533, 22.745], [7.766, 1.776, 20.993], [9.092, 1.433, 17.029], [7.801, 10.36, 17.506], [3.537, 9.213, 11.876], [7.563, 4.713, 13.76], [5.91, 2.178, 15.034], [8.992, 0.767, 14.042], [9.957, 9.103, 15.069], [5.922, 10.613, 14.307], [3.44, 3.169, 14.683], [10.321, 8.15, 12.499], [3.156, 1.86, 17.155], [8.939, 5.4, 11.484], [9.332, 5.436, 13.334], [6.959, 3.976, 16.42], [5.15, 3.085, 12.627], [2.627, 1.318, 14.039], [9.073, 10.51, 19.202], [0.784, 7.005, 14.598], [9.706, 2.198, 15.274]]}, "notes_on_the_results": {"known_limit": "Where our DFT code holds a lanthanide's 4f shell in the core, it uses pslibrary's PAW files with an added f projector. That projector was set by agreement with VASP, so a repeat in VASP isn't wholly independent. "}, "run_times": ["melt and quench of 2 cells with the learned potential PET-MAD, 64 runs (161 atoms): 2,188 to 4,863 s each on 4 vCPUs (AMD EPYC, Intel Xeon).", "r²SCAN relaxation in our DFT code, 128 runs (161 atoms): 121 to 919 s each on 16 vCPUs (AMD EPYC, Intel Xeon).", "HSE06 single point in our DFT code, 4 runs (161 atoms): 596 to 662 s each on 16 vCPUs (AMD EPYC)."]}